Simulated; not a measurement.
{"formula": "Ga2O3", "space_group": "R-3c", "property": "a dopant's or impurity's charge states, levels and formation energy", "of": {"defect": "Er on Ga's site"}, "series": ["Guests on Ga's site in Ga2O3 (R-3c)", "Er on Ga's site in different crystals"], "results": {"r²SCAN": {"method": {"name": "r²SCAN supercell at one k-point, searched from several starting structures in PBEsol, corrected for its size, and set against HSE06's band edges, with the energies of the states that are stable or nearly so from a larger supercell of 190 atoms, with the 4f electrons of Er held in the core, as many as Er³⁺ has", "program": "VASP 6.6.1 for the supercells and the alignment of the band edges, and our DFT code for the host's permittivities, gap in HSE06 and competing phases, with our own scripts for the search, the relaxations and the size correction", "known_error": "As it's run here, against 16 measured levels of s and p elements on a site (12 in Si or Ge), this method was 0.09 eV off on average, or 7% of the gap (34% at worst), where guessing mid-gap is 31% off. That passed our mark. It gave no value for 2 more. The tests of the method as it's run here weren't blind: the calculation, and our rules for which values count, were refined after results on those cases had been seen, though nothing was fitted to them. Any level at which the 4f shell of Er gains or loses an electron is missing, and so is any charge that needs one. Formation energies were checked only for 8 interstitial 3d metals in Si, and were 0.43 eV (16%) from measured ones on average, and mostly too low.", "formation_energies": "They are VASP's, all raised by 0.40 eV, which is our DFT code's difference from it on single points at a charge of 0, each with its own elements. That is because VASP's PAW files here are lighter. The codes' difference can change with the guest's valence and bonds, so at another charge most of that shift may not apply."}, "values": {"host_band_gap_in_HSE06_eV": 4.64, "stable_charges": [0], "transition_levels": [], "formation_energy_with_fermi_level_at_valence_band_top_eV": {"0": 1.8}, "formation_energy_with_fermi_level_in_mid_gap_eV": 1.8, "growth_for_these_energies": {"favours_the_defect": "most", "chemical_potentials_from_elements_at_0_K_eV": {"Er": -5.07, "Ga": -0.17}, "in_equilibrium_with": ["solid Er₃Ga₅O₁₂ from the Materials Project"]}}, "bader_charges": {"method": "Bader's partition of r²SCAN's density in our DFT code, on VASP's structures and spins, in units of e. They are usually much smaller than formal charges.", "by_the_cell's_charge": {"0": {"guest": 2.17, "atom_that_it_replaces": 2.01, "nearest_neighbours": [{"element": "O", "count": 6, "mean_charge": -1.36, "in_the_perfect_crystal": -1.34}]}}}, "second_code": {"method": "Our DFT code repeated the stable states in r²SCAN as single points on VASP's structures and spins, with its own PAW files and its own energies of the elements. It then searched each for a lower electronic state, with the spin free and the atoms held. The structures, the band edges, any change in a larger supercell and any hydrogen-like estimate are taken from the first calculation, so those aren't checked. For a localised carrier only the closed shell at its structure was repeated, since its energy is taken from that.", "formation_energy_from_the_elements_in_mid_gap": {"VASP_eV": -3.49, "dft_eV": -3.1, "difference_as_percent": 11.3}, "search_by_charge": {"0": "It found no state more than 0.05 eV lower."}}}, "HSE06": {"method": {"name": "HSE06 supercell at one k-point, with the atoms relaxed from where r²SCAN left them after a search in PBEsol, and corrected for its size, with r²SCAN's changes of energy in a larger supercell of 190 atoms, with the 4f electrons of Er held in the core, as many as Er³⁺ has", "program": "Our DFT code, after the semilocal runs in VASP 6.6.1, with our own scripts for the search, the relaxations and the size correction", "known_error": "As it's run here, against 18 measured levels of s and p elements on a site (13 in Si or Ge), this method was 0.08 eV off on average, or 9% of the gap (36% at worst), and mostly too high, where guessing mid-gap is 32% off. That passed our mark. The tests of the method as it's run here weren't blind: the calculation, and our rules for which values count, were refined after results on those cases had been seen, though nothing was fitted to them. Any level at which the 4f shell of Er gains or loses an electron is missing, and so is any charge that needs one."}, "values": {"host_band_gap_eV": 4.64, "stable_charges": [0], "further_charges_may_be_stable": true, "transition_levels": []}, "second_code": {"method": "For a random sample, VASP repeated this study in HSE06 with its own PAW files, from the same structures of r²SCAN's, which it relaxed. It shares the host's gap, the step from the supercell's k-point to the valence-band top, the permittivity and r²SCAN's changes in a larger supercell. It tried only the spins that r²SCAN had, and made no search for a lower state."}}, "DD-RSH-CAM": {"method": {"name": "DD-RSH-CAM supercell at one k-point, with the atoms relaxed from where r²SCAN left them after a search in PBEsol, and corrected for its size, with r²SCAN's changes of energy in a larger supercell of 190 atoms, with the 4f electrons of Er held in the core, as many as Er³⁺ has", "program": "Our DFT code, after the semilocal runs in VASP 6.6.1, with our own scripts for the search, the relaxations and the size correction", "known_error": "As it's run here, against 16 measured levels of s and p elements on a site (13 in Si or Ge), this method was 0.10 eV off on average, or 10% of the gap (42% at worst), and mostly too high, where guessing mid-gap is 31% off. That passed our mark. It gave no value for 2 more. The tests of the method as it's run here weren't blind: the calculation, and our rules for which values count, were refined after results on those cases had been seen, though nothing was fitted to them. Any level at which the 4f shell of Er gains or loses an electron is missing, and so is any charge that needs one."}, "values": {"host_band_gap_eV": 5.89, "stable_charges": null, "transition_levels": [{"charges": "+1/0", "above_valence_band_eV": null, "below_conduction_band_eV": null}]}, "second_code": {"method": "For a random sample, VASP repeated this study in DD-RSH-CAM with its own PAW files, from the same structures of r²SCAN's, which it relaxed. It shares the host's gap, the step from the supercell's k-point to the valence-band top, the permittivity and r²SCAN's changes in a larger supercell. It tried only the spins that r²SCAN had, and made no search for a lower state."}}}, "agreement": "The functionals r²SCAN and HSE06 agree that this defect stays neutral, with no donor or acceptor level. Further charges may be stable in HSE06. The defect has no settled list of charges in DD-RSH-CAM. No level has a value in two of them. Levels that aren't settled in DD-RSH-CAM are left out of this comparison, and may differ more. These results aren't independent: the hybrids start from r²SCAN's structures and spins, or from each other's, and try no other charge, and r²SCAN takes HSE06's band edges.", "formation_energy_from_the_elements_in_mid_gap": {"about": "The guest comes from its element at 0 K, and any atom that it replaces returns to its own, so no compound limits their chemical potentials. The Fermi level is in the middle of HSE06's gap, and each method has its own lowest charge there. The elements have r²SCAN's structures and magnetic orders in each method, but for weak moments and moves worth under 0.05 eV, and any change that r²SCAN found in a larger supercell is added in each. Unless it's noted otherwise, the r²SCAN and rev-vdW-DF2 values are VASP's, shifted by our DFT code's difference from it on single points in r²SCAN. The HSE06 value comes from the same code and supercells as its levels, with no dispersion forces. The rev-vdW-DF2 value comes from single points in VASP on r²SCAN's structures and spins, at each charge within 0.5 eV of the lowest in r²SCAN. HSE06's and rev-vdW-DF2's formation energies haven't been checked against measurements. The shift of VASP's values is 0.40 eV upwards. The 4f electrons of Er are held in the core, in the metal too, which may move all these values alike by some tenths of an eV.", "r²SCAN": {"program": "VASP, shifted towards our DFT code", "charge": 0, "energy_eV": -3.1}, "HSE06": {"program": "our DFT code", "charge": 0, "energy_eV": -3.02, "by_charge_with_fermi_level_at_valence_band_top_eV": {"0": -3.02}}, "rev-vdW-DF2": {"program": "VASP, shifted towards our DFT code", "charge": 0, "energy_eV": -2.81}, "agreement": {"on_the_sign": "they agree", "spread_eV": 0.29, "spread_as_percent_of_the_mean_size": 10}}, "explaining_quantities": {"about": "These are for the first supercell, and the charges that came out stable, except those whose energy is only an estimate. Each functional relaxes from the last one's structure, and stops once it's predicted to gain under 8 meV more (16 in r²SCAN, after its first step), so distances may be a few hundredths of an Å off its own minimum, or still the last one's. One k-point can split bonds that should be equal, by as much as 6% for a soft centre in a narrow gap, and so a splitting of that size doesn't show a real distortion. A guest's move off its site may be false too. Orbitals are Kohn–Sham ones at the supercell's one k-point, which misses the band edges, and count from that functional's own valence-band top with no correction for the cell's charge, so they aren't transition levels. The nearest atoms needn't all be bonded.", "host_band_edges_on_r²SCAN's_structure_with_the_mean_potentials_aligned": {"r²SCAN": {"valence_band_top_eV": 0.0, "conduction_band_bottom_eV": 3.54}, "HSE06": {"valence_band_top_eV": -0.8, "conduction_band_bottom_eV": 3.83}}, "host_static_permittivity_in_r²SCAN_principal_values": [12.3, 12.3, 18.1], "r²SCAN": {"moments_and_shares": "within VASP's atomic spheres", "nearest_atoms_of_the_replaced_atom_Å": {"O": [1.93, 1.93, 1.93, 2.07, 2.07, 2.07]}, "by_charge": {"+1": {"is_settled": false, "nearest_atoms_Å": {"O": [2.06, 2.09, 2.09, 2.23, 2.28, 2.38]}, "guest_off_its_site_Å": 0.21, "largest_move_of_a_host_atom_Å": 0.26, "percent_of_the_trapped_carrier_on_the_guest": 3}, "0": {"nearest_atoms_Å": {"O": [2.1, 2.1, 2.1, 2.27, 2.27, 2.27]}, "guest_off_its_site_Å": 0.16, "largest_move_of_a_host_atom_Å": 0.24, "the_cell's_moment_μB": 0, "highest_filled_orbital": {"eV": -0.01, "percent_on_the_guest": 5}, "lowest_empty_orbital": {"eV": 4.81, "percent_on_the_guest": 1}}}}, "HSE06": {"moments_and_shares": "Hirshfeld's and Voronoi's, in our DFT code", "nearest_atoms_of_the_replaced_atom_Å": {"O": [1.93, 1.93, 1.93, 2.07, 2.07, 2.07]}, "by_charge": {"+2": {"is_settled": false, "nearest_atoms_Å": {"O": [2.05, 2.12, 2.14, 2.22, 2.32, 2.38]}, "guest_off_its_site_Å": 0.37, "largest_move_of_a_host_atom_Å": 0.99, "the_cell's_moment_μB": 0, "highest_filled_orbital": {"eV": -0.05, "percent_on_the_guest": 1}, "lowest_empty_orbital": {"eV": 5.37, "percent_on_the_guest": 2}}, "0": {"nearest_atoms_Å": {"O": [2.1, 2.1, 2.1, 2.3, 2.3, 2.3]}, "guest_off_its_site_Å": 0.19, "largest_move_of_a_host_atom_Å": 0.25, "the_cell's_moment_μB": 0, "highest_filled_orbital": {"eV": -0.04, "percent_on_the_guest": 1}, "lowest_empty_orbital": {"eV": 5.93, "percent_on_the_guest": 0}}}}, "DD-RSH-CAM": {"moments_and_shares": "Hirshfeld's and Voronoi's, in our DFT code", "nearest_atoms_of_the_replaced_atom_Å": {"O": [1.93, 1.93, 1.93, 2.07, 2.07, 2.07]}, "by_charge": {"+2": {"is_settled": false, "nearest_atoms_Å": {"O": [2.05, 2.12, 2.14, 2.21, 2.31, 2.39]}, "guest_off_its_site_Å": 0.36, "largest_move_of_a_host_atom_Å": 0.99, "the_cell's_moment_μB": 0, "highest_filled_orbital": {"eV": -0.06, "percent_on_the_guest": 1}, "lowest_empty_orbital": {"eV": 6.85, "percent_on_the_guest": 2}}, "+1": {"is_settled": false, "nearest_atoms_Å": {"O": [2.08, 2.11, 2.12, 2.26, 2.31, 2.42]}, "guest_off_its_site_Å": 0.24, "largest_move_of_a_host_atom_Å": 0.3, "the_cell's_moment_μB": 1, "moment_on_the_guest_μB": 0.01, "highest_filled_orbital": {"eV": -0.11, "percent_on_the_guest": 1}, "lowest_empty_orbital": {"eV": 3.7, "percent_on_the_guest": 1}}, "0": {"is_settled": false, "nearest_atoms_Å": {"O": [2.11, 2.11, 2.11, 2.29, 2.29, 2.29]}, "guest_off_its_site_Å": 0.18, "largest_move_of_a_host_atom_Å": 0.26, "the_cell's_moment_μB": 0, "highest_filled_orbital": {"eV": -0.05, "percent_on_the_guest": 1}, "lowest_empty_orbital": {"eV": 7.26, "percent_on_the_guest": 0}}}}}, "structure": {"host": {"relaxed_in": "r²SCAN", "relaxed_by": "our DFT code", "cell": {"a": 4.986, "c": 13.444}, "sites": [["Ga", "12c", 0, 0, 0.1446], ["O", "18e", 0.3036, 0, 0.25]], "starting_structure": "a measured one from the Crystallography Open Database"}, "defect_in_r²SCAN": {"supercell_vectors_Å": [[-4.986, -8.635, 0.0], [-9.971, 0.0, 0.0], [-4.986, -2.878, -8.962]], "the_16_nearest_atoms_from_the_guest_by_charge_Å": {"+1, not settled": [["O", 0.89, -1.72, -0.7], ["O", -1.97, 0.21, -0.68], ["O", 1.06, 1.69, -0.63], ["O", -0.73, -1.29, 1.66], ["O", 1.54, 0.1, 1.68], ["O", -0.9, 1.5, 1.62], ["Ga", 0.02, -2.89, 0.8], ["Ga", 0.1, 0.0, 3.06], ["Ga", 2.51, 1.56, 0.81], ["Ga", -2.67, 1.53, 0.72], ["O", -1.5, -2.78, -0.62], ["O", 3.2, 0.19, -0.62], ["Ga", -2.55, -1.41, -1.5], ["O", -0.96, -1.36, -2.83], ["Ga", 2.57, -1.4, -1.51], ["O", 1.72, -0.06, -2.84]], "0": [["O", 0.88, -1.77, -0.7], ["O", -1.98, 0.14, -0.7], ["O", 1.1, 1.65, -0.7], ["O", 1.57, 0.05, 1.64], ["O", -0.75, -1.38, 1.64], ["O", -0.82, 1.35, 1.63], ["Ga", 0.0, 0.01, 2.98], ["Ga", 0.02, -2.93, 0.77], ["Ga", 2.53, 1.49, 0.77], ["Ga", -2.55, 1.46, 0.77], ["O", -1.5, -2.85, -0.66], ["O", 3.23, 0.14, -0.66], ["O", -1.73, 2.74, -0.66], ["Ga", 2.55, -1.46, -1.52], ["Ga", -2.55, -1.47, -1.52], ["Ga", 0.0, 2.95, -1.52]]}}}, "notes": {"on all the methods": ["Charges from +2 to −2 were calculated, in a supercell of 80 atoms whose images lie 10.0 Å apart. There, at one mean-value k-point, away from Γ, VASP relaxed 42 defect structures with PBEsol, and then, with r²SCAN, the best at each charge that the defect held. A relaxation stops, often at its first step in the second functional, once it is predicted to gain under 4 meV more in the first or 8 meV in the second (16 after its first step), and that gain is counted. One that runs out of steps may have up to 50 meV left. The size correction (after Kumagai and Oba) uses a static permittivity of 12.3 to 18.1 by axis. Of the structures in PBEsol, 16 began from random distortions, at charges of +2 and 0, and nine of these came to no usable end. Where PBEsol left other forms near the best there, the lowest few were relaxed in r²SCAN too. That stage found no clearly lower state that is counted.", "The 4f electrons of Er are held in the core, so any band edge, level or trapping that they would bring is left out.", "An electron that might trap itself beside it wasn't sought.", "Only the nearest neighbours are listed, so longer bonds may be left out.", "Every value leaves out spin–orbit coupling, which in r²SCAN hardly changes the host's gap.", "The host was relaxed with its symmetry kept. On a coarser k-mesh that both codes took, VASP's gap with the supercell's PAW files differs from our DFT code's in HSE06 by −0.019 eV (−0.4%), and in DD-RSH-CAM by −0.041 eV (−0.7%). The conduction-band bottom is set by our DFT code's gap, so depths below it from VASP's cells would change by as much against VASP's own.", "DD-RSH-CAM's share of exact exchange comes from the electronic permittivity in r²SCAN, and wasn't made self-consistent. Fitted to the screening in the random-phase approximation on r²SCAN's bands, its inverse range is 1.53 Å⁻¹.", "The search can still miss a lower structure. In 91 settled defects of a random sample, twelve further random starting structures at each charge that they held lowered the least energy at some Fermi level by over 0.1 eV in 11, in r²SCAN's first supercell. The median of those falls was 0.4 eV (17% of the gap), and the largest 1.9 eV. Counting unstable charges too, 27 of 424 states fell by over 0.1 eV. This record's values include no such further random structures.", "To scale any error here, 0.1 eV is 2.2% of this crystal's gap in HSE06. The tests and other runs of ours that the methods' notes cite mostly used earlier builds of the programs."], "on r²SCAN": ["Aligned by the mean electrostatic potential, HSE06's valence-band top lies 0.80 eV below r²SCAN's, and its conduction-band bottom 0.29 eV above r²SCAN's, whose gap is 3.54 eV with the supercell's settings. Unless it is said below, a deep level stays put while those edges move, so its depth changes by that edge's shift.", "With r²SCAN, VASP also relaxed the states that are stable or nearly so in a larger supercell, of 190 atoms whose images lie 13.3 Å apart, and corrected them likewise. That changed their energies by +0.09 eV at +2, 0.00 eV at +1 with the hole trapped, +0.01 eV at +1 with the hole trapped in another way and −0.05 eV at 0. The results include those changes, while the structures and the relaxation that follows a capture are the first cell's. Any other charge takes the change of the nearest one that was repeated without a trapped carrier. Counting from the valence-band top, the first cell alone gave (+1/0) at 0.67 eV. Not all of that is settled.", "At a charge of 0, it has 6 O at 2.10 to 2.27 Å, where Ga had 6 O at 1.93 to 2.07 Å. At a charge of +1 the defect has the localised hole. 65% of its orbital is on one O, with 16% in all on two more O nearby. The first O's 3 bonds to Ga, of 1.91 to 2.07 Å, lengthen by between 0.05 and 0.24 Å, and its bond to Er, of 2.27 Å, lengthens by 0.11 Å.", "At a charge of +2 it or the atoms near it can rearrange, but the best such structure that was found misses being stable by 0.10 eV where it comes nearest: it has 6 O at 2.04 to 2.35 Å, where Ga had 6 O at 1.93 to 2.07 Å, and lies 0.4 Å off the site, and one O atom has moved 1.0 Å off its site, and two O have formed a bond of 1.51 Å.", "The following capture's numbers are only for information, and aren't settled, since the energy of one of its two charges isn't. At a charge of +1 the defect can capture an electron from the conduction-band bottom, which frees 4.02 eV. The atoms then move, by 2.5 amu^½ Å in mass-weighted distance, and give 1.17 eV to phonons, so the emission peaks at 2.85 eV. Of that relaxation, 0.35 eV is the correction for the cell's size, mostly for the ions' polarisation beyond it. The motion and its forces are only those within the cell. By the forces that set off that motion, the phonons' mean energy is 50 meV, and so the Huang–Rhys factor is 23. That makes the band 0.57 eV wide at half its height in the cold, and 0.66 eV at 300 K. The two states' parabolas cross 1.7 eV up, which is the classical barrier to capture without light. Any error in HSE06's gap passes into these energies.", "A hole traps itself beside it by 0.62 eV, and in the perfect crystal by 0.56 eV, so the defect hardly binds it, and the energy and levels at a charge of +1 aren't counted.", "These numbers aren't settled, and are only for information. With the Fermi level at the valence-band top, the formation energy came out at 1.28 eV at a charge of +2 and 1.18 eV at +1. A localised carrier's energy is from an orbital of the distorted cell without it, and moves with its band edge from r²SCAN to HSE06. Counted from the valence-band top, the runs put the level (+1/0) at 0.62 eV.", "O₂ is taken as no richer than at 1000 K and 1 bar, and all else is at 0 K.", "HSE06 often makes so wide a gap too narrow, by a few tenths of an eV or, in the widest, by over 2 eV, so levels may lie further from one edge or both than is given, and one just inside the true gap may be missed. The edges' error also passes into the formation energies of charged states, and of those with a shallow or localised carrier.", "The chemical potentials rest on energies at 0 K in r²SCAN, by our DFT code, of the elements, the host and any competing phases, each relaxed within its symmetry and searched for lower magnetic states in small cells. Those phases were picked from lists of known and predicted crystals by earlier calculations and learned potentials' estimates, so one may have been missed. Unmeasured cells that seem to be only the host with a little of the guest weren't counted.", "The formation energy depends only on the difference between the two chemical potentials, and other pairs may give the same.", "In our DFT code's runs too the 4f electrons of Er were held in the core, which can put a potential that is counted from the metal some tenths of an eV off."], "on HSE06": ["Our DFT code then relaxed the perfect cell and three of the defect's structures in HSE06, on the same lattice. The perfect cell's atoms hardly moved. The valence-band top and the gap of 4.64 eV are HSE06's by our DFT code for the crystal's own cell, whose atoms were relaxed likewise, but on a k-mesh and with its symmetry kept. That hardly changed the gap.", "The study in r²SCAN has these doubts. A hole traps itself beside it by 0.62 eV, and in the perfect crystal by 0.56 eV, so the defect hardly binds it, and the energy and levels at a charge of +1 aren't counted. The hybrid started only from its structures, so a level beside a charge of +1 isn't settled here either.", "At a charge of +2, some of the holes are in a bond between the host's own O atoms. In HSE06 the lowest such bond that we found in the perfect crystal, calculated likewise, has its own level (+2/0) 0.39 eV above the valence-band top. The defect's state in HSE06 lies about as low as it would with such holes in such bonds far away, so they are taken as the host's, and that method counts no charge from +2 up. Whether a charge more positive than 0 is stable isn't known.", "At each structure's end our DFT code searched for a lower electronic state, with the net spin free. The atoms were held in that search, so it can miss a state that is lower only once they have moved. For the states that count it found none more than 0.03 eV lower.", "With r²SCAN, VASP also relaxed the states that are stable or nearly so in a larger supercell, of 190 atoms whose images lie 13.3 Å apart, and corrected them likewise. That changed their energies by +0.09 eV at +2, +0.01 eV at +1 and −0.05 eV at 0. HSE06 wasn't run in that cell, and its energies at those charges are given the same changes. Any other charge takes the change of the nearest one that was repeated without a trapped carrier. Where its own hole is spread and not trapped, that state takes the change of the one without it.", "As the Fermi level rises through the gap, the defect's charge seems to go from +2 to 0. (+2/0) isn't settled, and came out 0.37 eV above the valence-band top and 4.27 eV below the conduction-band bottom. It takes more than one electron at once (negative U), and there the charge +1 lies 0.14 eV higher. No negative state was found to be stable in the gap.", "Counting from the valence-band top, the study from r²SCAN's energies, in the same gap, has (+1/0) at 0.62 eV. That study's energy at a charge of +1 isn't plain r²SCAN's, whose self-interaction tends to spread a carrier. The trapped hole's energy is taken from its orbital, as calculated in the same structure without that carrier. Not all of that study's levels are settled.", "At a charge of 0, it has 6 O at 2.10 to 2.30 Å, where Ga had 6 O at 1.93 to 2.07 Å. At a charge of +2, it has 6 O at 2.05 to 2.38 Å, where Ga had 6 O at 1.93 to 2.07 Å, and lies 0.4 Å off the site, and one O atom has moved 1.0 Å off its site, and two O have formed a bond of 1.46 Å.", "The defect's own relaxation in HSE06 gained 0.09 eV at +2, 0.04 eV at +1 and 0.01 eV at 0. With self-interaction taken out, the study in r²SCAN traps a hole 0.62 eV from the valence-band top, at a charge of +1. Methods can differ by half an eV or more on such a carrier, even on one structure.", "The following capture's numbers are only for information, and aren't settled, since one of its two states isn't counted as stable. At a charge of +2 the defect can capture an electron from the conduction-band bottom, which frees 4.13 eV. The atoms then move, by 6.5 amu^½ Å in mass-weighted distance, and give 4.60 eV to phonons, which is more than that, so it gives off no light. Of that relaxation, 0.31 eV is the correction for the cell's size, mostly for the ions' polarisation beyond it. The motion and its forces are only those within the cell. By the forces that set off that motion, the phonons' mean energy is 43 meV, and so the Huang–Rhys factor is 107. The two states' parabolas cross 0.01 eV up, which is the classical barrier to capture without light. Any error in HSE06's gap passes into these energies. This capture is at the level (+2/+1), 0.50 eV above the valence-band top and 4.13 eV below the conduction-band bottom. That isn't among the levels above, since the state at a charge of +1 misses being stable by 0.14 eV where it comes nearest. In that state, with one unpaired electron and 70% of the atoms' spin on one O, it has 6 O at 2.08 to 2.39 Å, where Ga had 6 O at 1.93 to 2.07 Å.", "HSE06 often makes so wide a gap too narrow, by a few tenths of an eV or, in the widest, by over 2 eV, so levels may lie further from one edge or both than is given, and one just inside the true gap may be missed.", "This Er has no valence electron left to give once the defect's charge is 0, so at +2 the further holes are on the host's atoms."], "on DD-RSH-CAM": ["Our DFT code then relaxed the perfect cell and three of the defect's structures in DD-RSH-CAM, on the same lattice. The perfect cell's atoms moved by up to 0.01 Å, which gained 0.00 eV, and the defect's structures were given the same moves beforehand. The valence-band top and the gap of 5.89 eV are DD-RSH-CAM's by our DFT code for the crystal's own cell, whose atoms were relaxed likewise, but on a k-mesh and with its symmetry kept. That hardly changed the gap. DD-RSH-CAM's share of exact exchange falls from 100% at short range to 25% at long range, which is the inverse of the crystal's electronic permittivity, and is half way between at 0.3 Å.", "The study in r²SCAN has these doubts. A hole traps itself beside it by 0.62 eV, and in the perfect crystal by 0.56 eV, so the defect hardly binds it, and the energy and levels at a charge of +1 aren't counted. The hybrid started only from its structures, so a level beside a charge of +1 isn't settled here either.", "At a charge of +2, some of the holes are in a bond between the host's own O atoms. In DD-RSH-CAM the lowest such bond that we found in the perfect crystal, calculated likewise, has its own level (+2/0) 1.29 eV above the valence-band top. The defect's state in DD-RSH-CAM lies 0.11 eV higher than it would with such holes in such bonds far away, so they are taken as the host's, and that method counts no charge from +2 up. Whether a charge more positive than +1 is stable isn't known.", "At each structure's end our DFT code searched for a lower electronic state, with the net spin free. The atoms were held in that search, so it can miss a state that is lower only once they have moved. For the states that count it found none more than 0.03 eV lower.", "With r²SCAN, VASP also relaxed the states that are stable or nearly so in a larger supercell, of 190 atoms whose images lie 13.3 Å apart, and corrected them likewise. That changed their energies by +0.09 eV at +2, +0.01 eV at +1 and −0.05 eV at 0. DD-RSH-CAM wasn't run in that cell, and its energies at those charges are given the same changes. Any other charge takes the change of the nearest one that was repeated without a trapped carrier. Where its own hole is spread and not trapped, that state takes the change of the one without it.", "As the Fermi level rises through the gap, the defect's charge seems to go from +2 to +1, then 0. (+2/+1) isn't settled, and came out 1.18 eV above the valence-band top and 4.71 eV below the conduction-band bottom. (+1/0) isn't settled, and came out 1.29 eV above the valence-band top and 4.60 eV below the conduction-band bottom. No negative state was found to be stable in the gap.", "Counting from the valence-band top, the study from r²SCAN's energies, in HSE06's gap of 4.6 eV, has (+1/0) at 0.62 eV. That puts (+1/0) 4.02 eV below HSE06's conduction-band bottom. That study's energy at a charge of +1 isn't plain r²SCAN's, whose self-interaction tends to spread a carrier. The trapped hole's energy is taken from its orbital, as calculated in the same structure without that carrier. Not all of that study's levels are settled.", "At a charge of 0, it has 6 O at 2.11 to 2.29 Å, where Ga had 6 O at 1.93 to 2.07 Å. At a charge of +1, with one unpaired electron and 82% of the atoms' spin on one O, it has 6 O at 2.08 to 2.42 Å, where Ga had 6 O at 1.93 to 2.07 Å. At a charge of +2, it has 6 O at 2.05 to 2.39 Å, where Ga had 6 O at 1.93 to 2.07 Å, and lies 0.4 Å off the site, and one O atom has moved 1.0 Å off its site, and two O have formed a bond of 1.44 Å.", "The defect's own relaxation in DD-RSH-CAM gained 0.15 eV at +2, 0.10 eV at +1 and 0.03 eV at 0. With self-interaction taken out, the study in r²SCAN traps a hole 0.62 eV from the valence-band top, at a charge of +1. Methods can differ by half an eV or more on such a carrier, even on one structure.", "The following capture's numbers are only for information, and aren't settled, since its level isn't. At a charge of +1 the defect can capture an electron from the conduction-band bottom, which frees 4.60 eV. The atoms then move, by 3.1 amu^½ Å in mass-weighted distance, and give 1.55 eV to phonons, so the emission peaks at 3.05 eV. Of that relaxation, 0.37 eV is the correction for the cell's size, mostly for the ions' polarisation beyond it. The motion and its forces are only those within the cell. By the forces that set off that motion, the phonons' mean energy is 50 meV, and so the Huang–Rhys factor is 31. That makes the band 0.65 eV wide at half its height in the cold, and 0.76 eV at 300 K. The two states' parabolas cross 1.5 eV up, which is the classical barrier to capture without light. Any error in DD-RSH-CAM's gap passes into these energies.", "In our tests on oxides of Zn, Cd or main-group metals, DD-RSH-CAM's gap was usually wider than the measured one, in nine of them by 0.7 eV on average. So this gap may be too wide, and levels may lie nearer one edge or both than is given.", "The search can miss holes that are trapped on separate anions, and the hybrid was given a further start for them only where its notes say so, on one choice of atoms. So a state with several holes may lie lower than any here, by some tenths of an eV or more, which would move or add levels on the valence band's side.", "This Er has no valence electron left to give once the defect's charge is 0, so at +2 the further holes are on the host's atoms."]}, "run_times": ["HSE06 single point, with a search for lower states, in our DFT code, 2 runs (80 atoms): 212 to 358 s each on 8 vCPUs (AMD EPYC).", "HSE06 relaxation, with a search for lower states, in our DFT code, 5 runs (80 atoms): 111 to 1,446 s each on 8 vCPUs (AMD EPYC, Intel Xeon).", "HSE06 band edges of the host in our DFT code (10 atoms): 11 s on 16 vCPUs (AMD EPYC).", "HSE06 relaxation of the host's own cell in our DFT code (10 atoms): 19 s on 8 vCPUs (AMD EPYC).", "DD-RSH-CAM single point, with a search for lower states, in our DFT code, 2 runs (80 atoms): 341 to 349 s each on 8 vCPUs (AMD EPYC, Intel Xeon).", "DD-RSH-CAM relaxation, with a search for lower states, in our DFT code, 4 runs (80 atoms): 235 to 3,418 s each on 8 vCPUs (AMD EPYC, Intel Xeon).", "DD-RSH-CAM band edges of the host in our DFT code (10 atoms): 16 s on 16 vCPUs (AMD EPYC).", "DD-RSH-CAM relaxation of the host's own cell in our DFT code (10 atoms): 51 s on 8 vCPUs (AMD EPYC).", "DD-RSH-CAM band edges of the host in our DFT code (10 atoms): 34 s on 8 vCPUs (AMD EPYC).", "HSE06 single point of a reference in our DFT code, 2 runs (2 to 4 atoms): 30 to 37 s each on 8 vCPUs (AMD EPYC).", "r²SCAN single point, with a search for lower states, in our DFT code, 3 runs (80 atoms): 33 to 162 s each on 8 vCPUs (AMD EPYC, Intel Xeon).", "r²SCAN single point of a reference in our DFT code, 2 runs (2 to 4 atoms): 4 to 5 s each on 8 vCPUs (AMD EPYC)."]}